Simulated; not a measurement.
{"formula": "CoP2O7", "space_group": "P-1", "property": "magnetic ground state among collinear orders", "method": {"name": "r²SCAN+U (U = 2.3 eV on Co)", "program": "dft", "known_error": "On oxides and halides with a U in our tests, it told rightly whether a magnet has a net moment or is an antiferromagnet in 158 of 184, missed measured ordered moments by 0.3 μB on average, and gave an order to 10 of 11 that really have none. Its competing phases and elements may have used any of our builds. Put on one zero, their energies agreed within 0.13 meV per atom in nine of ten, but about one magnetic run in fifty ended in another state."}, "notes": ["The moments are spins alone, and a site's is that within a sphere whose radius is about 0.4 of its atom's shortest bond.", "A label such as Co1 counts that element's sites, in the structure's order.", "In our tests on oxides, the gap in r²SCAN with a U missed measured ones by 0.5 eV on average, and was about as often too wide as too narrow."], "caution": "Some of these results are doubtful; see the notes after them.", "values": {"magnetic_order": "antiferromagnetic", "kind_of_order_is_decided_in_this_method": true, "net_moment_μB_per_formula_unit": 0.0, "site_moments_μB": {"Co1": [0.93, -0.93], "Co2": [0.94, -0.94], "O2": [0.04, -0.04], "O7": [0.04, -0.04]}, "list_of_orders": [{"order": "the ground state's order (spins opposed in none of the Co1–Co1 pairs at 4.61 Å, all of the Co1–Co2 pairs at 5.06 Å and all of the Co1–Co1 pairs at 6.69 Å)", "energy_meV_per_magnetic_atom": -1.3}, {"order": "spins opposed in all of the Co1–Co1 pairs at 4.61 Å, none of the Co1–Co2 pairs at 5.06 Å and none of the Co1–Co1 pairs at 6.69 Å", "energy_meV_per_magnetic_atom": -0.5}, {"order": "spins opposed in all of the Co1–Co1 pairs at 4.61 Å, all of the Co1–Co2 pairs at 5.06 Å and all of the Co1–Co1 pairs at 6.69 Å", "energy_meV_per_magnetic_atom": -0.4}, {"order": "parallel spins", "energy_meV_per_magnetic_atom": 0}]}, "structure": {"cell": {"a": 4.607, "b": 6.686, "c": 7.665, "alpha": 91.28, "beta": 92.78, "gamma": 105.55}, "sites": [["Co", "1a", 0, 0, 0], ["Co", "1h", 0.5, 0.5, 0.5], ["P", "2i", 0.0268, 0.6381, 0.2622], ["P", "2i", 0.3902, 0.7577, 0.81], ["O", "2i", 0.142, 0.3323, 0.5771], ["O", "2i", 0.1395, 0.8312, 0.1598], ["O", "2i", 0.1934, 0.5351, 0.8647], ["O", "2i", 0.2, 0.9126, 0.8205], ["O", "2i", 0.3022, 0.5563, 0.302], ["O", "2i", 0.3409, 0.21, 0.0575], ["O", "2i", 0.4559, 0.7412, 0.6183]], "relaxed_in": "r²SCAN+U (U = 2.3 eV on Co)", "starting_structure": "a calculated one from the Open Quantum Materials Database"}, "ground_state": {"method": "r²SCAN+U", "program": "dft", "energy_above_hull_meV_per_atom": 112}, "notes_on_the_results": {"notes": ["By their coarse meshes of k-points, the list's energies can be several meV off.", "Spins are parallel out to 4.61 Å, and opposed in all of the Co1–Co2 pairs at 5.06 Å and in none at 5.34 Å. The spins form alternating (011) layers, 4.8 Å apart.", "This is the lowest state found from 18 collinear starts. The list's distances and energies, per Co, are from rougher runs with fewer k-points, on the structure relaxed from parallel spins. With the full k-points, and relaxed only where that promised a gain, this state lies 1.3 meV per Co below parallel spins. Relaxing this order promised next to no gain, so its structure is the one to which the parallel start relaxed. The list leaves out further states, from +0.2 up.", "The electrons with a U may settle in several states, and this is the lowest that a search found in this cell. A run that starts from free atoms' orbitals, with high parallel spins, ends instead in a metal with moments of 2.8 μB. That lies 41 meV per atom above the lowest state that a search of the orbitals finds, with both on a starting guess that a learned potential had relaxed and DFT hadn't."]}}